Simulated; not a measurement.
{"formula": "La4AuC", "space_group": "C2/c", "property": "plasma frequency and Fermi velocity", "method": {"name": "r²SCAN", "program": "The DFT code and BoltzTraP2 26.3.1", "known_error": "In our tests on 28 metals, its plasma frequencies missed the measured ones by 13% in the median and were mostly too high, most of all in the magnets Fe and FeSn, at 1.7 and 2.6 times the measured."}, "notes": ["BoltzTraP2 interpolated the bands from 3568 irreducible k-points. The sums over the Fermi surface are at 300 K, without spin–orbit coupling. The plasma frequency is Drude's, unscreened. All electrons are taken to have one mean free path λ, which isn't calculated. Correlations that make electrons heavier are left out."], "values": {"plasma_frequency_eV": 2.05, "rms_fermi_velocity_1e5_m_per_s": 2.16, "resistivity_times_mean_free_path_1e-16_ohm_m2": 27.2, "lowest_plasma_frequency_eV": 1.9, "highest_plasma_frequency_eV": 2.15, "resistivity_times_mean_free_path_along_best_axis_1e-16_ohm_m2": 25.0, "resistivity_times_mean_free_path_along_worst_axis_1e-16_ohm_m2": 31.5}, "structure": {"cell": {"a": 8.467, "b": 14.892, "c": 6.551, "beta": 121.29}, "sites": [["La", "8f", 0.1305, 0.199, 0.1303], ["La", "8f", 0.2313, 0.0465, 0.6935], ["Au", "4e", 0, 0.6176, 0.25], ["C", "4e", 0, 0.0708, 0.25]], "relaxed_in": "r²SCAN", "starting_structure": "a calculated one from the Alexandria database"}, "ground_state": {"method": "r²SCAN", "program": "dft", "energy_above_hull_meV_per_atom": 87, "magnetic_order": "none"}, "notes_on_the_results": {"notes": ["The plasma frequency is 2.15 eV along b, 2.08 at 7° from the normal to the bc plane and 1.90 at 7° from c, with a root mean square of 2.05. On their own k-mesh, these sums have 1.01 states per eV and atom at the Fermi level.", "The resistivity times λ is 25.0 × 10⁻¹⁶ Ω m² along b, 25.9 at 2° from the normal to the bc plane and 31.5 at 2° from c, with a harmonic mean of 27.2."]}, "run_times": {"this_property": ["r²SCAN single point with band energies, 11 runs (12 atoms, 150 k-points): from 13 s (bands at 186 k-points) to 1.7 min (bands at 1,189 k-points) on 16 vCPUs, summing to 8.1 min.", "BoltzTraP2, band interpolation and Boltzmann transport, 4 runs (12 atoms, 9 bands): from 3 s (72 irreducible k-points) to 8 s (1,294 irreducible k-points) on 4 vCPUs (Intel Xeon), summing to 18 s.", "BoltzTraP2, band interpolation and Boltzmann transport (12 atoms, 9 bands, 3,568 irreducible k-points): 39 s on 32 vCPUs (AMD EPYC).", "Together these used 2.5 vCPU-hours."]}}